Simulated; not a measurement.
{"formula": "Rb3TlAu6Se5", "space_group": "P31m", "property": "relaxed structure and formation energy", "method": {"name": "r²SCAN+rVV10", "program": "our DFT code"}, "notes": ["A learned potential took the relaxation's first steps, and DFT finished it. No distortion of lower symmetry was looked for, except any that an order of spins or orbitals brings, so the crystal may be unstable against one.", "The values with spin–orbit coupling rest on a further run, with no atom moved. All the others leave it out. In our tests on six compounds, our DFT code and VASP differed by 0.01 eV per atom on average in the coupling's effect on the formation energy.", "The hull is built from a list of measured and predicted phases of these elements, in the same method. Most of those were relaxed by a learned potential and then loosely by DFT, which in a few left the potential's cell as it was.", "In our tests the cohesive energies of 22 transition metals missed by 0.4 eV per atom on average, and a compound carries its elements' errors in proportion.", "Without spin–orbit coupling, which lowers free atoms of Tl, Pb, Bi and Po, the cohesive energy is too high.", "A label such as Se1 counts that element's sites, in the structure's order.", "The formation energy is relative to bcc Rb, hcp Tl, fcc Au and trigonal Se.", "Our list of phases has no other structure of this formula, so none was compared.", "The gap in r²SCAN+rVV10 is typically 20 to 30% too narrow, by our tests.", "With spin–orbit coupling a gap in r²SCAN+rVV10 is usually too narrow, so it needn't be nearer the real one than the gap without."], "values": {"formation_energy_eV_per_atom": -0.543, "energy_above_hull_meV_per_atom": 32, "cohesive_energy_eV_per_atom": 3.29, "band_gap_eV": 2.37, "gap_is_direct": false, "least_direct_gap_eV": 2.46, "density_g_per_cm3": 7.46, "volume_Å3_per_atom": 30.23, "magnetic_order": "none", "formation_energy_with_spin_orbit_eV_per_atom": -0.516, "band_gap_with_spin_orbit_eV": 2.25, "least_direct_gap_with_spin_orbit_eV": 2.35, "dimensions_of_bonding": 3, "is_polar": true, "nearest_neighbours_Å": {"Au–Se": 2.43, "Tl–Se": 3.13, "Rb–Se": 3.38}, "neighbours": {"Rb": "5 Se (2 at 3.38, 2 at 3.60 and 1 at 3.85 Å) and 6 Au (2 at 3.54, 2 at 3.73 and 2 at 3.75 Å)", "Tl": "3 Se at 3.13 Å [TlSe₃ trigonal pyramid]", "Au": "2 Se at 2.43 and 2.44 Å (178° apart) and 1 Au at 2.97 Å", "Se1": "3 Au at 2.43 Å and 3 Rb at 3.38 Å [SeAu₃Rb₃ octahedron, angles 78 to 107°]", "Se2": "2 Au at 2.44 Å (75° apart), 1 Tl at 3.13 Å and 3 Rb (2 at 3.60 and 1 at 3.85 Å)"}, "lowest_mixture_of_other_formulas": [{"formula": "RbAuSe", "space_group": "Cmcm", "share_of_atoms": 0.6, "formation_energy_eV_per_atom": -0.816, "structure_is_from": "the Materials Project"}, {"formula": "TlAu3Se2", "space_group": "C2/m", "share_of_atoms": 0.4, "formation_energy_eV_per_atom": -0.213, "structure_is_from": "our own calculations"}], "energy_above_that_mixture_meV_per_atom": 32}, "structure": {"cell": {"a": 10.167, "c": 5.065}, "sites": [["Rb", "3c", 0.3915, 0, 0], ["Tl", "1a", 0, 0, 0.4305], ["Au", "6d", 0.1687, 0.7177, 0.5288], ["Se", "2b", "1/3", "2/3", 0.2506], ["Se", "3c", 0.7592, 0, 0.8151]], "relaxed_in": "r²SCAN+rVV10", "before_relaxation": {"source": "a calculated one, made by putting other elements into a structure from the Materials Project or the Crystallography Open Database and relaxing it with the learned potential PET-OMat", "space_group": "P31m", "cell": {"a": 10.514, "c": 5.418}, "sites": [["Rb", "3c", 0.3977, 0, 0], ["Tl", "1a", 0, 0, 0.4379], ["Au", "6d", 0.1687, 0.716, 0.5365], ["Se", "2b", "1/3", "2/3", 0.2845], ["Se", "3c", 0.7579, 0, 0.7888]]}}, "notes_on_the_results": {"notes": ["No moments survive from a start with parallel spins.", "The band gap is indirect, from Γ to a point near k = (0.66, −0.33, 0.01). The least direct gap lies at a point near k = (0.65, −0.32, 0.05). Here k is in the reciprocal axes of the conventional cell."], "on_the_method": {"known_error": "On compounds with a large volume per atom in our tests, it missed measured formation enthalpies by 0.06 eV per atom and volumes by 1.7% on average. Its competing phases and elements may have used any of our builds. Put on one zero, their energies agreed within 0.13 meV per atom in nine of ten, but about one magnetic run in fifty ended in another state."}}, "run_times": {"relaxation_and_ground_state": ["The learned potential PET-MAD, first guess at the structure, which DFT may not use (15 atoms): 25 s on 4 vCPUs (Intel Xeon).", "Our DFT code, r²SCAN+rVV10 single point (15 atoms, 24 k-points, spin-polarised): 3 s on one H100 GPU.", "Our DFT code, r²SCAN+rVV10 single point (15 atoms, 16 k-points): 6 s on 4 vCPUs (Intel Xeon 6975P-C).", "Our DFT code, r²SCAN+rVV10 relaxation (15 atoms, 24 k-points, 7 steps): 26 s on 4 vCPUs (AMD EPYC 9R45).", "Our DFT code, r²SCAN+rVV10 relaxation (15 atoms, 128 k-points, 2 steps): 16 s on 16 vCPUs (AMD EPYC).", "Our DFT code, r²SCAN+rVV10 single point with band energies, 2 runs (15 atoms, 24 k-points): 30 s (bands at 23 k-points) and 51 s (bands at 12 k-points) on 4 vCPUs (Intel Xeon).", "Our DFT code, r²SCAN+rVV10 single point with band energies (15 atoms, 24 k-points, bands at 22 k-points): 8 s on 16 vCPUs (Intel Xeon 6975P-C).", "Our DFT code, r²SCAN+rVV10+SOC single point with band energies (15 atoms, 16 k-points, bands at 9 k-points): 42 s on 4 vCPUs (Intel Xeon 6975P-C).", "Our DFT code, r²SCAN+rVV10+SOC single point with band energies (15 atoms, 16 k-points, with a search for the band edges over many further k-points): 37 s on 16 vCPUs (Intel Xeon).", "Together these used 28 vCPU-minutes and 3 s of an H100."]}}